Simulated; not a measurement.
{"formula": "C22H28MnN4O6", "space_group": "P-1", "property": "relaxed structure and formation energy", "method": {"name": "r²SCAN+rVV10", "program": "dft", "known_error": "On molecular and organic crystals with hydrogen in our tests, none with a Hubbard U, it put 14 formation energies 0.1 eV per atom below their measured enthalpies, and made volumes 5% too small, on average. Its competing phases and elements may have used one too. Put on one zero, their energies agreed within 0.13 meV per atom in nine of ten, but about one magnetic run in fifty ended in another state."}, "notes": ["The hull is built from a list of measured and predicted phases of these elements, in the same method. Most of those were relaxed by a learned potential and then loosely by DFT, which in a few left the potential's cell as it was.", "In our tests the cohesive energies of 22 transition metals missed by 0.4 eV per atom on average, and a compound carries its elements' errors in proportion.", "The formation energy leaves out zero-point energy, which matters with so much hydrogen.", "An organic compound can lie far above the hull and still keep, since its bonds change only over high barriers.", "The groups are judged by their atoms' distances, and leave out bonds to metals.", "A label such as N1 counts that element's sites, in the structure's order.", "The formation energy is relative to N₂ molecules, H₂ molecules, antiferromagnetic δ-Mn (lower in r²SCAN+rVV10 than its usual form), graphite and O₂ molecules.", "Our list of phases has no other structure of this formula, so none was compared.", "Without a U, the gap in r²SCAN+rVV10 of a compound with moments on an open d shell can be several times too narrow.", "r²SCAN+rVV10 can choose the wrong magnetic order, or give one to a crystal that really has none."], "caution": "Some of these results are doubtful; see the notes after them.", "values": {"formation_energy_eV_per_atom": -0.323, "energy_above_hull_meV_per_atom": 139, "cohesive_energy_eV_per_atom": 4.83, "band_gap_eV": 2.12, "gap_is_direct": false, "least_direct_gap_eV": 2.13, "density_g_per_cm3": 1.57, "volume_Å3_per_atom": 8.68, "magnetic_order": "ferromagnetic", "kind_of_order_is_decided_in_this_method": false, "net_moment_μB_per_formula_unit": 5.0, "covalent_groups_of_non_metals_per_formula_unit": {"C14H14N4": 1, "C8H10O4": 1, "H2O": 2}, "dimensions_of_bonding": 2, "is_polar": false, "nearest_neighbours_Å": {"H–O": 0.98, "H–C": 1.08, "C–O": 1.25, "N–C": 1.32, "C–C": 1.37, "Mn–O": 2.17}, "neighbours": {"N1": "2 C at 1.32 and 1.38 Å (106° apart) and 1 Mn at 2.24 Å", "N2": "3 C (1 at 1.35, 1 at 1.37 and 1 at 1.46 Å)", "H1, H2, H3, H4, H5, H6, H8, H9, H10, H11, H13 and H14": "1 C at 1.08 to 1.10 Å", "H7": "1 O at 1.00 Å, facing 1 O at 1.60 Å (O–H···O 169°)", "H12": "1 O at 0.98 Å, facing 1 O at 1.76 Å (O–H···O 164°)", "Mn": "4 O (2 at 2.17 and 2 at 2.21 Å) and 2 N at 2.24 Å [MnO₄N₂ octahedron]", "C1 and C2": "1 H at 1.08 Å, 1 C at 1.37 Å and 1 N at 1.37 to 1.38 Å (C–C–N 106 to 109°)", "C3": "2 O at 1.25 and 1.28 Å (124° apart) and 1 C at 1.52 Å", "C4": "1 H at 1.08 Å and 2 N at 1.32 and 1.35 Å (N–C–N 111°)", "C5 and C8": "1 H at 1.08 to 1.09 Å and 2 C at 1.39 Å (C–C–C 120 to 121°)", "C6 and C11": "2 H at 1.09 to 1.10 Å (107° apart) and 2 C at 1.52 to 1.53 Å (C–C–C 111 to 112°)", "C7": "2 H at 1.09 Å (107° apart), 1 N at 1.46 Å and 1 C at 1.51 Å (N–C–C 114°)", "C9": "1 H at 1.10 Å and 3 C (1 at 1.52 and 2 at 1.53 Å)", "C10": "3 C (2 at 1.39 and 1 at 1.51 Å)", "O1": "1 C at 1.25 Å", "O2": "1 C at 1.28 Å and 1 Mn at 2.17 Å (C–O–Mn 126°)", "O3": "2 H at 0.98 and 1.00 Å (107° apart) and 1 Mn at 2.21 Å"}, "lowest_mixture_of_other_formulas": [{"formula": "NH3·H2O", "space_group": "Pbca", "share_of_atoms": 0.459, "formation_energy_eV_per_atom": -0.675}, {"formula": "C", "share_of_atoms": 0.332}, {"formula": "CH4", "space_group": "I-43m", "share_of_atoms": 0.143, "formation_energy_eV_per_atom": -0.258, "structure_is_from": "the Materials Project"}, {"formula": "MnO(OH)", "space_group": "P2_1/c", "share_of_atoms": 0.066, "formation_energy_eV_per_atom": -1.754, "structure_is_from": "the Materials Project"}], "energy_above_that_mixture_meV_per_atom": 139}, "structure": {"cell": {"a": 5.539, "b": 9.225, "c": 10.6, "alpha": 92.86, "beta": 93.92, "gamma": 101.02}, "sites": [["N", "2i", -0.0107, 0.2242, 0.0869], ["N", "2i", 0.1281, 0.4435, 0.1852], ["H", "2i", 0.0698, 0.387, 0.4257], ["H", "2i", 0.1386, 0.9358, 0.5234], ["H", "2i", 0.1854, 0.4579, 0.8562], ["H", "2i", 0.2009, 0.7613, 0.4799], ["H", "2i", 0.1832, 0.6522, 0.2707], ["H", "2i", 0.2393, 0.3341, 0.6347], ["H", "2i", 0.2323, 0.123, 0.8278], ["H", "2i", 0.3662, 0.7364, 0.9784], ["H", "2i", 0.3498, 0.277, 0.1837], ["H", "2i", 0.3762, 0.1677, 0.4174], ["H", "2i", 0.4075, 0.8609, 0.6914], ["H", "2i", 0.4651, 0.0607, 0.8823], ["H", "2i", 0.4397, 0.6147, 0.1958], ["H", "2i", 0.4788, 0.1244, 0.6564], ["Mn", "1a", 0, 0, 0], ["C", "2i", 0.1068, 0.5558, 0.8654], ["C", "2i", 0.191, 0.6924, 0.9261], ["C", "2i", 0.1819, 0.9216, 0.2664], ["C", "2i", 0.1784, 0.3091, 0.1543], ["C", "2i", 0.2587, 0.4371, 0.4582], ["C", "2i", 0.2849, 0.8785, 0.4962], ["C", "2i", 0.2942, 0.5678, 0.2551], ["C", "2i", 0.354, 0.4087, 0.5771], ["C", "2i", 0.3829, 0.9382, 0.3741], ["C", "2i", 0.403, 0.5286, 0.3801], ["C", "2i", 0.4866, 0.8992, 0.6043], ["O", "2i", 0.0345, 0.1378, 0.7144], ["O", "2i", 0.2461, 0.9699, 0.1604], ["O", "2i", 0.3276, 0.1062, 0.9077]], "relaxed_in": "r²SCAN+rVV10", "before_relaxation": {"source": "a measured one from the Crystallography Open Database", "space_group": "P-1", "cell": {"a": 5.665, "b": 9.428, "c": 10.744, "alpha": 91.91, "beta": 95.55, "gamma": 102.43}, "sites": [["N", "2i", 0.0038, 0.2229, 0.0833], ["N", "2i", 0.144, 0.4379, 0.1812], ["H", "2i", 0.1047, 0.3943, 0.424], ["H", "2i", 0.1605, 0.9263, 0.5164], ["H", "2i", 0.1756, 0.4939, 0.857], ["H", "2i", 0.2174, 0.7757, 0.4795], ["H", "2i", 0.2294, 0.6406, 0.2597], ["H", "2i", 0.2509, 0.3518, 0.6234], ["H", "2i", 0.256, 0.124, 0.843], ["H", "2i", 0.3309, 0.7325, 0.9642], ["H", "2i", 0.3402, 0.2855, 0.1683], ["H", "2i", 0.3948, 0.1562, 0.4145], ["H", "2i", 0.418, 0.8671, 0.6784], ["H", "2i", 0.437, 0.063, 0.887], ["H", "2i", 0.448, 0.595, 0.2026], ["H", "2i", 0.4976, 0.1144, 0.6485], ["Mn", "1a", 0, 0, 0], ["C", "2i", 0.0904, 0.5672, 0.8649], ["C", "2i", 0.1747, 0.6992, 0.9241], ["C", "2i", 0.1839, 0.92, 0.2642], ["C", "2i", 0.1913, 0.3101, 0.148], ["C", "2i", 0.2643, 0.4373, 0.4544], ["C", "2i", 0.2878, 0.8789, 0.4942], ["C", "2i", 0.3124, 0.5616, 0.2508], ["C", "2i", 0.352, 0.4114, 0.574], ["C", "2i", 0.382, 0.9397, 0.3744], ["C", "2i", 0.4095, 0.5263, 0.3791], ["C", "2i", 0.4881, 0.9013, 0.6031], ["O", "2i", 0.0256, 0.1454, 0.7205], ["O", "2i", 0.2454, 0.9703, 0.1616], ["O", "2i", 0.3255, 0.0993, 0.9078]]}}, "measured": ["Measured at an unlisted temperature: a = 5.665 Å, b = 9.428 Å, c = 10.744 Å, α = 91.91°, β = 95.55° and γ = 102.43° (Wang et al., Acta Crystallographica C, 2009; COD 2017256). The relaxed volume is 5.0% smaller. In the measured cell, the relaxed fractional coordinates put every atom but H within 0.16 Å of its measured place, and every H within 0.36 Å. A measured place of H is often rough, above all where it was found with X-rays, which hardly see H and put it too near the atom that it is bonded to."], "notes_on_the_results": {"notes": ["DFT reaches this structure both by itself and after a learned potential has taken the relaxation's first steps. No distortion of lower symmetry was looked for, except any that an order of spins or orbitals brings, so the crystal may be unstable against one.", "Another state ties with parallel spins, which are shown by convention.", "The lowest orders that were compared lie within 1 meV per magnetic atom of each other, so in this method the crystal would order only below about 10 K, if at all, unless other pairs of spins couple more strongly.", "The strongest bonds, judged by their lengths, form layers, and the shortest contact between those is H–O at 1.76 Å. Between atoms other than H it is O–O at 2.72 Å.", "The magnetic order is undecided, since the lowest states are too close to rank with confidence.", "The band gap runs from the top of the valence bands at the zone-boundary point k = (0.5, 0, −0.5) in the majority spin to the bottom of the conduction bands at the zone-boundary point k = (−0.5, 0.5, 0.5) in the other. The least direct gap within one spin lies at the zone-boundary point k = (−0.5, 0.5, 0.5). Here k is in the reciprocal axes of the conventional cell."]}, "run_times": {"relaxation_and_ground_state": ["The learned potential PET-OMat, first guess at the structure, which DFT may not use (61 atoms): 26 s on 4 vCPUs (AMD EPYC).", "r²SCAN+rVV10 single point, 15 runs (spin-polarised): from 11 s (61 atoms, 16 k-points) to 32 s (122 atoms, 10 k-points, light settings) on 16 vCPUs (AMD EPYC), summing to 4.5 min.", "r²SCAN+rVV10 relaxation, 6 runs (spin-polarised): from 26 s (61 atoms, 20 k-points, 3 steps) to 78 s (122 atoms, 48 k-points, 2 steps) on 16 vCPUs (AMD EPYC), summing to 4.7 min.", "r²SCAN+rVV10 single point with band energies, 3 runs (61 atoms, 96 k-points, spin-polarised): from 49 s (bands at 30 k-points) to 60 s (bands at 93 k-points) on 16 vCPUs (AMD EPYC), summing to 2.6 min.", "Together these used 3.2 vCPU-hours."]}}